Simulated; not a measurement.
{"material": "Fm-3m VN(100) on I4₁md TaAs(103)", "family": "joints between two conductors", "design": {"substrate": "TaAs", "film": "VN", "fit": 1}, "method": "One abrupt interface between two stoichiometric slabs in vacuum, at 0 K, with the film strained to the substrate. Indices are on the axes of each space group's standard setting. Each crystal was relaxed beforehand in r²SCAN+rVV10 in VASP. The learned potential PET-MAD ranked its faces and endings, and with D3 chose the arrangement, and but for magnetic metals and some other magnets set the film's thinning and inner displacements and each slab's far face, which DFT holds as they are. r²SCAN+rVV10 in our DFT code (PAW, 480 eV, dipole correction) relaxed up to 6 Å on each side of the interface, and the same atoms of each slab alone, for up to three pairs of endings. The values are those of the pair with the highest work of separation less the cost of its two cuts, which is the potential's less what the bare slabs gain in DFT.", "check_against_measurements": {"summary": "The works were compared with published values for 30 pairs. The 6 pairs of solid elements, whose values rest on estimated surface energies, were 0.27 J/m² off (root mean square), but the 24 of a metal on a carbide, nitride or boride, mostly measured as liquid drops and then raised by 28% (the median by which the solid metals' calculated surface energies exceed their liquids' measured surface tensions), were 1.3 J/m² too high on average, and their differences hardly beat predicting none (1.15 against 1.26 J/m²). The work functions of 41 faces, nearly all of elements, were 0.31 eV off, and 0.11 eV too low on average. Works between other compounds, and the distance, are unchecked. About a fifth of the library was added after this comparison: most of its magnets, ordered alloys and semimetals, every crystal of over 24 atoms, and those with Pr, Nd or a noble gas.", "properties": {"work of separation": {"bar": "missed, with an error in a change of 1.18 J/m², against a bar of 0.45 and 1.44 for predicting no change", "least_change_taken_as_resolved": "1.45 J/m²"}, "contact potential": {"bar": "missed, with an error in a change of 0.41 eV, against a bar of 0.30 and 0.82 for predicting no change", "least_change_taken_as_resolved": "0.45 eV"}}}, "warnings": ["VN is taken to have no magnetic order, and so has no spin here, whether or not r²SCAN would give it a moment.", "Nothing tests how far the two crystals would react in time, or whether this interface could be grown. Other faces, endings or oxygen contents can give very different values."], "caution": "Some of these results are doubtful; see the notes after them.", "substrate": {"formula": "TaAs", "space_group": "I4_1md", "lattice_lengths_A": [3.437, 3.437, 11.67], "face": "(103)", "cells_in_the_ending": 1, "outer_planes_before_relaxing": "As, TaAs at 0.6 Å, Ta at 1.3 Å, As at 2.6 Å", "on_the_relaxed_bare_face": "each element's outermost atom lies at a depth of 0.0 Å for As and 0.9 Å for Ta", "bare_work_function_eV": 4.87}, "film": {"formula": "VN", "space_group": "Fm-3m", "lattice_lengths_A": [4.099, 4.099, 4.099], "face": "(100)", "cells_in_the_ending": 1, "outer_planes_before_relaxing": "VN, VN at 2.0 Å", "on_the_relaxed_bare_face": "each element's outermost atom lies at a depth of 0.0 Å for N and 0.4 Å for V", "note": "The lattice lengths are the unstrained crystal's, and the bare levels the strained film's.", "bare_work_function_eV": 3.77}, "fit": "10 cells of VN(100) on 3 of TaAs(103), with [010] along [3-1-1], in 80.3 Å² and 180 atoms; the film is strained by −1.0% and −3.5% in the plane and +1.5% along its normal", "values": {"work_of_separation_J_per_m2": 1.07, "shortest_distance_across_A": 2.19, "contact_potential_eV": -1.1}, "standard_errors": {}, "definitions": {"work_of_separation_J_per_m2": "The energy to part the interface into two relaxed slabs, with the film still strained.", "shortest_distance_across_A": "The shortest distance between an atom of the substrate and one of the film.", "contact_potential_eV": "The film's work function less the substrate's, on the bare faces that join."}, "search": ["the learned potential PET-MAD, with D3's dispersion, relaxed 32 placings, and has a work of separation of 1.40 J/m² for this one", "TaAs ends, before relaxing and in one cell of its face, in As, TaAs at 0.6 Å, Ta at 1.3 Å, As at 2.6 Å", "VN ends, before relaxing and in one cell of its face, in VN, VN at 2.0 Å"], "other_endings": [], "bonding": "shortest distance across 2.19 Å (N–Ta, the film's atom first); contacts within 1.17 times their covalent radii and 0.7 Å of both atoms' shortest: N–Ta 2.5 per nm² at 2.19–2.21 Å, V–As 8.7 per nm² at 2.56–3.06 Å, V–Ta 3.7 per nm² at 3.22–3.74 Å", "structure": {"cell_A": [[1.719, 7.787, 0.0], [-10.312, 0.0, 0.0], [0.0, 0.0, 38.4]], "symbols": "Ta Ta As As Ta Ta As As Ta Ta As As Ta Ta As As Ta Ta As As Ta Ta As As Ta Ta As As Ta Ta As As Ta Ta As As Ta Ta As As Ta Ta As As Ta Ta As As Ta Ta As As Ta Ta As As Ta Ta As As V N V N V N V N V N V N V N V N V N V N V N V N V N V N V N V N V N V N V N V N V N V N V N V N V N V N V N V N V N V N V N V N V N V N V N V N V N V N V N V N V N V N V N V N V N V N V N V N V N V N V N V N V N V N V N V N V N V N V N V N", "substrate_atoms": 60, "positions_from_the_learned_potential_A": [[-5.16, 2.4, 7.59], [-5.16, 5.93, 7.89], [-6.88, 0.53, 7.19], [-6.88, 4.13, 8.27], [-5.16, 0.27, 9.38], [-5.16, 3.51, 10.23], [-5.16, 6.18, 10.33], [-6.87, 1.62, 10.9], [-6.87, 5.69, 12.2], [-5.16, 1.23, 12.84], [-5.16, 3.83, 12.85], [-5.16, 7.15, 13.49], [-6.87, 3.43, 14.77], [-6.88, 6.73, 15.45], [-5.14, 1.56, 15.37], [-5.11, 4.89, 16.06], [-6.88, 1.08, 17.23], [-6.85, 4.44, 17.84], [-6.88, 7.06, 18.08], [-5.14, 2.53, 18.42], [-1.72, 2.4, 7.59], [-1.72, 5.93, 7.89], [-3.44, 0.53, 7.19], [-3.44, 4.13, 8.27], [-1.72, 0.27, 9.38], [-1.72, 3.51, 10.23], [-1.72, 6.18, 10.33], [-3.44, 1.62, 10.9], [-3.44, 5.69, 12.2], [-1.72, 1.23, 12.84], [-1.72, 3.83, 12.85], [-1.72, 7.15, 13.49], [-3.42, 3.42, 14.76], [-3.42, 6.73, 15.46], [-1.7, 1.55, 15.37], [-1.74, 4.85, 16.19], [-3.41, 1.03, 17.23], [-3.55, 4.48, 18.19], [-3.45, 7.09, 18.09], [-1.76, 2.55, 18.46], [-8.59, 2.4, 7.59], [-8.6, 5.93, 7.89], [-0.0, 0.53, 7.19], [-0.0, 4.13, 8.27], [-8.59, 0.27, 9.38], [-8.59, 3.51, 10.23], [-8.59, 6.18, 10.33], [0.0, 1.62, 10.9], [-0.0, 5.69, 12.2], [-8.59, 1.23, 12.84], [-8.59, 3.83, 12.85], [-8.59, 7.15, 13.49], [-0.01, 3.43, 14.76], [-0.02, 6.72, 15.45], [-8.6, 1.56, 15.36], [-8.64, 4.89, 16.09], [0.01, 1.09, 17.26], [-0.02, 4.38, 18.16], [0.03, 7.02, 18.08], [-8.52, 2.63, 18.34], [-8.67, 1.77, 30.93], [-8.24, 3.72, 31.21], [-6.69, 1.37, 29.13], [-8.67, 1.76, 28.98], [-8.67, 1.77, 26.94], [-6.7, 1.38, 26.94], [-6.97, 1.26, 25.01], [-8.85, 1.76, 24.86], [-8.85, 1.79, 22.7], [-6.91, 1.3, 22.89], [-6.86, 1.34, 20.92], [-8.87, 1.67, 20.78], [0.09, 4.1, 30.93], [0.52, 6.05, 31.21], [-8.24, 3.71, 29.13], [0.1, 4.1, 28.98], [0.09, 4.1, 26.94], [-8.24, 3.72, 26.94], [-8.46, 3.72, 24.98], [-0.11, 4.02, 24.78], [-0.09, 4.0, 22.55], [-8.4, 3.68, 22.8], [-8.4, 3.61, 20.71], [-0.06, 4.13, 20.39], [-7.82, 5.66, 30.93], [-7.38, 7.61, 31.21], [-5.84, 5.27, 29.13], [-7.81, 5.66, 28.98], [-7.81, 5.66, 26.94], [-5.84, 5.27, 26.94], [-6.1, 5.17, 25.0], [-7.99, 5.64, 24.83], [-8.04, 5.66, 22.64], [-6.05, 5.2, 22.81], [-5.95, 5.28, 20.79], [-7.98, 5.61, 20.67], [-0.77, 0.21, 30.93], [-0.33, 2.16, 31.21], [-7.38, 7.6, 29.13], [-0.76, 0.21, 28.98], [-0.77, 0.21, 26.94], [-7.38, 7.61, 26.94], [-7.57, 7.6, 24.98], [-0.96, 0.12, 24.84], [-0.93, 0.07, 22.7], [-7.51, 7.56, 22.84], [-7.59, 7.5, 20.84], [-0.93, 0.21, 20.71], [-2.32, 2.55, 30.93], [-1.88, 4.49, 31.21], [-0.34, 2.15, 29.13], [-2.31, 2.54, 28.98], [-2.31, 2.55, 26.94], [-0.34, 2.16, 26.94], [-0.52, 2.03, 24.99], [-2.46, 2.51, 24.87], [-2.35, 2.55, 22.75], [-0.48, 2.06, 22.83], [-0.59, 2.18, 20.72], [-2.59, 2.47, 20.88], [-3.86, 4.88, 30.93], [-3.43, 6.83, 31.21], [-1.88, 4.49, 29.13], [-3.86, 4.88, 28.98], [-3.86, 4.88, 26.94], [-1.88, 4.49, 26.94], [-2.13, 4.48, 24.99], [-4.08, 4.81, 24.8], [-4.09, 4.85, 22.59], [-2.07, 4.46, 22.81], [-1.99, 4.45, 20.78], [-4.0, 4.77, 20.41], [-1.46, 6.44, 30.93], [-2.74, 0.6, 31.21], [0.52, 6.04, 29.13], [-1.45, 6.43, 28.98], [-1.45, 6.44, 26.94], [0.52, 6.05, 26.94], [0.34, 5.9, 25.0], [-1.59, 6.39, 24.84], [-1.57, 6.38, 22.67], [0.34, 5.95, 22.8], [0.32, 6.1, 20.7], [-1.65, 6.4, 20.68], [-4.72, 0.99, 30.93], [-4.29, 2.94, 31.21], [-2.74, 0.59, 29.13], [-4.72, 0.98, 28.98], [-4.72, 0.99, 26.94], [-2.74, 0.6, 26.94], [-2.98, 0.58, 24.99], [-4.94, 0.9, 24.88], [-4.95, 1.0, 22.76], [-2.91, 0.56, 22.87], [-2.89, 0.48, 20.93], [-4.9, 0.89, 20.84], [-6.27, 3.32, 30.93], [-5.83, 5.27, 31.21], [-4.29, 2.93, 29.13], [-6.26, 3.32, 28.98], [-6.27, 3.33, 26.94], [-4.29, 2.94, 26.94], [-4.44, 2.82, 24.96], [-6.44, 3.24, 24.85], [-6.37, 3.22, 22.72], [-4.41, 2.89, 22.87], [-4.61, 2.86, 20.84], [-6.49, 3.29, 20.71], [-5.41, 7.22, 30.93], [-6.69, 1.38, 31.21], [-3.43, 6.82, 29.13], [-5.4, 7.21, 28.98], [-5.41, 7.22, 26.94], [-3.43, 6.83, 26.94], [-3.58, 6.69, 24.98], [-5.57, 7.12, 24.85], [-5.5, 7.08, 22.69], [-3.56, 6.77, 22.82], [-3.64, 6.71, 20.73], [-5.58, 7.19, 20.71]], "relaxed_positions_A": [[-5.16, 2.4, 7.59], [-5.16, 5.93, 7.89], [-6.88, 0.53, 7.19], [-6.88, 4.13, 8.27], [-5.16, 0.27, 9.38], [-5.16, 3.51, 10.23], [-5.16, 6.18, 10.33], [-6.87, 1.62, 10.9], [-6.87, 5.69, 12.2], [-5.16, 1.23, 12.84], [-5.16, 3.83, 12.85], [-5.16, 7.15, 13.49], [-6.87, 3.43, 14.78], [-6.89, 6.73, 15.45], [-5.14, 1.55, 15.39], [-5.11, 4.89, 16.08], [-6.88, 1.07, 17.25], [-6.84, 4.47, 17.87], [-6.87, 7.06, 18.09], [-5.17, 2.54, 18.43], [-1.72, 2.4, 7.59], [-1.72, 5.93, 7.89], [-3.44, 0.53, 7.19], [-3.44, 4.13, 8.27], [-1.72, 0.27, 9.38], [-1.72, 3.51, 10.23], [-1.72, 6.18, 10.33], [-3.44, 1.62, 10.9], [-3.44, 5.69, 12.2], [-1.72, 1.23, 12.84], [-1.72, 3.83, 12.85], [-1.72, 7.15, 13.49], [-3.42, 3.42, 14.77], [-3.42, 6.73, 15.46], [-1.7, 1.54, 15.39], [-1.73, 4.86, 16.2], [-3.4, 1.02, 17.27], [-3.54, 4.46, 18.27], [-3.45, 7.09, 18.1], [-1.74, 2.54, 18.46], [-8.59, 2.4, 7.59], [-8.6, 5.93, 7.89], [-0.0, 0.53, 7.19], [-0.0, 4.13, 8.27], [-8.59, 0.27, 9.38], [-8.59, 3.51, 10.23], [-8.59, 6.18, 10.33], [0.0, 1.62, 10.9], [0.0, 5.69, 12.2], [-8.59, 1.23, 12.84], [-8.59, 3.83, 12.85], [-8.59, 7.15, 13.49], [-0.01, 3.43, 14.79], [-0.03, 6.72, 15.45], [-8.6, 1.55, 15.39], [-8.63, 4.89, 16.11], [0.02, 1.08, 17.3], [-0.01, 4.38, 18.2], [0.03, 7.02, 18.09], [-8.47, 2.66, 18.39], [-8.77, 1.71, 31.02], [-8.33, 3.66, 31.29], [-6.79, 1.32, 29.22], [-8.76, 1.71, 29.07], [-8.77, 1.72, 27.02], [-6.79, 1.33, 27.02], [-6.91, 1.33, 25.06], [-8.79, 1.72, 24.91], [-8.83, 1.81, 22.7], [-6.87, 1.31, 22.92], [-6.79, 1.29, 20.92], [-8.79, 1.68, 20.77], [-0.0, 4.05, 31.02], [0.43, 6.0, 31.29], [-8.33, 3.66, 29.22], [0.0, 4.05, 29.07], [0.0, 4.05, 27.02], [-8.34, 3.66, 27.02], [-8.36, 3.67, 25.08], [-0.03, 4.05, 24.85], [-0.04, 4.02, 22.56], [-8.33, 3.68, 22.85], [-8.3, 3.66, 20.76], [0.02, 4.12, 20.39], [-7.91, 5.61, 31.02], [-7.47, 7.56, 31.29], [-5.93, 5.21, 29.22], [-7.9, 5.6, 29.07], [-7.91, 5.61, 27.02], [-5.93, 5.22, 27.02], [-5.99, 5.23, 25.05], [-7.92, 5.61, 24.89], [-7.97, 5.62, 22.7], [-5.98, 5.2, 22.85], [-5.83, 5.25, 20.82], [-7.91, 5.62, 20.68], [-0.86, 0.16, 31.02], [-0.43, 2.1, 31.29], [-7.47, 7.55, 29.22], [-0.86, 0.15, 29.07], [-0.86, 0.16, 27.02], [-7.48, 7.56, 27.02], [-7.44, 7.54, 25.09], [-0.86, 0.15, 24.93], [-0.85, 0.11, 22.74], [-7.46, 7.57, 22.86], [-7.46, 7.5, 20.85], [-0.82, 0.21, 20.73], [-2.41, 2.49, 31.02], [-1.97, 4.44, 31.29], [-0.43, 2.1, 29.22], [-2.4, 2.49, 29.07], [-2.41, 2.49, 27.02], [-0.43, 2.1, 27.02], [-0.37, 2.11, 25.08], [-2.36, 2.49, 24.94], [-2.28, 2.5, 22.76], [-0.41, 2.08, 22.91], [-0.48, 2.13, 20.84], [-2.49, 2.49, 20.87], [-3.95, 4.83, 31.02], [-3.52, 6.78, 31.29], [-1.97, 4.43, 29.22], [-3.95, 4.82, 29.07], [-3.95, 4.83, 27.02], [-1.98, 4.44, 27.02], [-2.02, 4.46, 25.06], [-3.99, 4.82, 24.87], [-4.03, 4.85, 22.6], [-2.01, 4.45, 22.83], [-1.89, 4.5, 20.81], [-3.91, 4.77, 20.4], [-1.55, 6.39, 31.02], [-2.83, 0.55, 31.29], [0.43, 5.99, 29.22], [-1.54, 6.38, 29.07], [-1.55, 6.39, 27.02], [0.43, 6.0, 27.02], [0.44, 5.95, 25.06], [-1.51, 6.39, 24.89], [-1.49, 6.37, 22.69], [0.42, 5.95, 22.85], [0.35, 6.13, 20.81], [-1.61, 6.4, 20.66], [-4.81, 0.94, 31.02], [-4.38, 2.88, 31.29], [-2.83, 0.54, 29.22], [-4.81, 0.93, 29.07], [-4.81, 0.94, 27.02], [-2.84, 0.55, 27.02], [-2.88, 0.58, 25.06], [-4.87, 0.93, 24.95], [-4.9, 1.02, 22.82], [-2.85, 0.55, 22.9], [-2.81, 0.47, 20.92], [-4.8, 0.9, 20.86], [-6.36, 3.27, 31.02], [-5.93, 5.22, 31.29], [-4.38, 2.88, 29.22], [-6.36, 3.27, 29.07], [-6.36, 3.27, 27.02], [-4.38, 2.88, 27.02], [-4.32, 2.84, 25.03], [-6.36, 3.26, 24.92], [-6.29, 3.22, 22.77], [-4.31, 2.91, 22.94], [-4.52, 2.86, 20.89], [-6.41, 3.28, 20.78], [-5.5, 7.16, 31.02], [-6.79, 1.33, 31.29], [-3.52, 6.77, 29.22], [-5.5, 7.16, 29.07], [-5.5, 7.17, 27.02], [-3.52, 6.78, 27.02], [-3.45, 6.72, 25.07], [-5.47, 7.15, 24.9], [-5.46, 7.12, 22.7], [-3.5, 6.77, 22.86], [-3.6, 6.75, 20.8], [-5.5, 7.17, 20.66]], "largest_force_eV_per_A": 0.074}, "notes_on_the_results": {"warnings": ["TaAs has few states at its Fermi level, which its faces, strain or doping can therefore move, and it's calculated without spin–orbit coupling."]}, "run_times": ["structure search with the learned potential PET-MAD and D3 (180 atoms): 282 s on 16 vCPUs (Intel Xeon).", "r²SCAN+rVV10 relaxation of a slab in our DFT code, 3 runs (60 to 180 atoms): 73 to 935 s each on 16 vCPUs (Intel Xeon).", "r²SCAN+rVV10 single point of a slab in our DFT code (180 atoms): 508 s on 60 vCPUs (Intel Xeon).", "r²SCAN+rVV10 single point of a slab in our DFT code, 2 runs (60 to 120 atoms): 271 to 392 s each on 16 vCPUs (Intel Xeon)."]}